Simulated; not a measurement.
{"series": "Responses to fields and strains: Fluorite oxides with 3 Al on cation sites and 3 V on cation sites, in a cell of 32 formula units, stress-free", "what_changes": "the host", "about": "These values are gathered from the members' own records, and the series may have further members that aren't given here. A pair of members is compared in the methods that have both. The methods disagree on it if two put it in opposite orders, each by more than any stated margin, and it's otherwise too close to tell if one is within that margin. Signs are counted likewise. A percentage is null where the mean size is within the margin. Agreement between methods doesn't show that they're right.", "quantities": [{"quantity": "the polar phase's mean static permittivity", "methods_and_checks": ["DFT, for one domain at 0 K, from structures that the learned potential PET-MAD proposed. Each functional has its own relaxations. Against measurements, the static permittivity of stress-free cells in r²SCAN+rVV10 had errors of −31 to +145% (8 values) in HfO2 and its alloys and −11 to +27% (6 values) in ZrO2 and its alloys."], "members": [{"member": "Hf0.5Zr0.5O2", "note": "Its own record lists a doubt. The polar phase's ions don't respond linearly to fields of ±1 MV/cm in r²SCAN+rVV10, so its linear values may hold only for much smaller ones.", "r²SCAN+rVV10": 42.3, "PBEsol": 32.5, "LDA": 32.1}, {"member": "HfO2", "note": "Its own record lists a doubt. The polar phase's ions don't respond linearly to fields of ±1 MV/cm in r²SCAN+rVV10, so its linear values may hold only for much smaller ones.", "r²SCAN+rVV10": 35.9, "PBEsol": 38.4, "LDA": 31.2}, {"member": "ZrO2", "note": "In r²SCAN+rVV10 and r²SCAN the polar cell lies 27 to 35% of the way from the pure phase to the tetragonal phase, so its piezoelectric constants can be far from an undistorted one's. The polar phase's ions don't respond linearly to fields of ±1 MV/cm in r²SCAN+rVV10, so its linear values may hold only for much smaller ones.", "r²SCAN+rVV10": 39.6, "r²SCAN": 36.3, "PBEsol": 34.2}], "agreement": {"margin": 0.3, "all methods": {"on_each_member's_sign": {"agree": 3, "disagree": 0}, "on_each_pair's_order": {"agree": 0, "disagree": 3}}, "PBEsol against r²SCAN+rVV10": {"on_each_member's_sign": {"agree": 3, "disagree": 0}, "on_each_pair's_order": {"agree": 0, "disagree": 3}, "mean_difference": -4.23, "mean_absolute_difference_as_percent_of_the_mean_size": 15.0, "mean_absolute_difference_in_changes_between_members_as_percent_of_their_mean_size": 192.2}, "LDA against r²SCAN+rVV10": {"on_each_member's_sign": {"agree": 2, "disagree": 0}, "on_each_pair's_order": {"agree": 1, "disagree": 0}, "mean_difference": -7.45, "mean_absolute_difference_as_percent_of_the_mean_size": 19.1, "mean_absolute_difference_in_changes_between_members_as_percent_of_their_mean_size": 85.9}}}, {"quantity": "the polar phase's e33, in C/m²", "methods_and_checks": ["DFT, for one domain at 0 K, from structures that the learned potential PET-MAD proposed. Each functional has its own relaxations. Signs are for an axis along the polarisation, as counted from the fluorite structure. This quantity wasn't checked against measurements in HfO2 or ZrO2."], "members": [{"member": "Hf0.5Zr0.5O2", "note": "Its own record lists a doubt. The polar phase's ions don't respond linearly to fields of ±1 MV/cm in r²SCAN+rVV10, so its linear values may hold only for much smaller ones.", "r²SCAN+rVV10": -1.68, "PBEsol": -0.4, "LDA": -1.66}, {"member": "HfO2", "note": "Its own record lists a doubt. The polar phase's ions don't respond linearly to fields of ±1 MV/cm in r²SCAN+rVV10, so its linear values may hold only for much smaller ones.", "r²SCAN+rVV10": -1.44, "PBEsol": -0.11, "LDA": -1.5}, {"member": "ZrO2", "note": "In r²SCAN+rVV10 and r²SCAN the polar cell lies 27 to 35% of the way from the pure phase to the tetragonal phase, so its piezoelectric constants can be far from an undistorted one's. The polar phase's ions don't respond linearly to fields of ±1 MV/cm in r²SCAN+rVV10, so its linear values may hold only for much smaller ones.", "r²SCAN+rVV10": -1.01, "r²SCAN": -2.49, "PBEsol": -0.21}], "agreement": {"margin": 0.015, "all methods": {"on_each_member's_sign": {"agree": 3, "disagree": 0}, "on_each_pair's_order": {"agree": 2, "disagree": 1}}, "PBEsol against r²SCAN+rVV10": {"on_each_member's_sign": {"agree": 3, "disagree": 0}, "on_each_pair's_order": {"agree": 2, "disagree": 1}, "mean_difference": 1.14, "mean_absolute_difference_as_percent_of_the_mean_size": 82.6, "mean_absolute_difference_in_changes_between_members_as_percent_of_their_mean_size": 79.1}, "LDA against r²SCAN+rVV10": {"on_each_member's_sign": {"agree": 2, "disagree": 0}, "on_each_pair's_order": {"agree": 1, "disagree": 0}, "mean_difference": -0.02, "mean_absolute_difference_as_percent_of_the_mean_size": 2.6, "mean_absolute_difference_in_changes_between_members_as_percent_of_their_mean_size": 33.3}}}, {"quantity": "the polar phase's d33 with its plane clamped, in pm/V", "methods_and_checks": ["DFT, for one domain at 0 K, from structures that the learned potential PET-MAD proposed. Each functional has its own relaxations. Signs are for an axis along the polarisation, as counted from the fluorite structure. This quantity wasn't checked against measurements in HfO2 or ZrO2."], "members": [{"member": "Hf0.5Zr0.5O2", "note": "Its own record lists a doubt. The polar phase's ions don't respond linearly to fields of ±1 MV/cm in r²SCAN+rVV10, so its linear values may hold only for much smaller ones.", "r²SCAN+rVV10": -4.38, "PBEsol": -1.18, "LDA": -5.38}, {"member": "HfO2", "note": "Its own record lists a doubt. The polar phase's ions don't respond linearly to fields of ±1 MV/cm in r²SCAN+rVV10, so its linear values may hold only for much smaller ones.", "r²SCAN+rVV10": -3.38, "PBEsol": 0.65, "LDA": -4.58}, {"member": "ZrO2", "note": "In r²SCAN+rVV10 and r²SCAN the polar cell lies 27 to 35% of the way from the pure phase to the tetragonal phase, so its piezoelectric constants can be far from an undistorted one's. The polar phase's softest strain has a modulus of 33 GPa in r²SCAN+rVV10, 8 GPa in r²SCAN and 42 GPa in PBEsol, so the constants d that involve it are uncertain. The polar phase's ions don't respond linearly to fields of ±1 MV/cm in r²SCAN+rVV10, so its linear values may hold only for much smaller ones.", "r²SCAN+rVV10": -2.38, "r²SCAN": -11.95, "PBEsol": -0.43}], "agreement": {"margin": 0.05, "all methods": {"on_each_member's_sign": {"agree": 2, "disagree": 1}, "on_each_pair's_order": {"agree": 2, "disagree": 1}}, "PBEsol against r²SCAN+rVV10": {"on_each_member's_sign": {"agree": 2, "disagree": 1}, "on_each_pair's_order": {"agree": 2, "disagree": 1}, "mean_difference": 3.06, "mean_absolute_difference_as_percent_of_the_mean_size": 90.5, "mean_absolute_difference_in_changes_between_members_as_percent_of_their_mean_size": 104.0}, "LDA against r²SCAN+rVV10": {"on_each_member's_sign": {"agree": 2, "disagree": 0}, "on_each_pair's_order": {"agree": 1, "disagree": 0}, "mean_difference": -1.1, "mean_absolute_difference_as_percent_of_the_mean_size": 28.4, "mean_absolute_difference_in_changes_between_members_as_percent_of_their_mean_size": 20.0}}}, {"quantity": "the tetragonal phase's mean static permittivity", "methods_and_checks": ["DFT, for one domain at 0 K, from structures that the learned potential PET-MAD proposed. Each functional has its own relaxations. Against measurements, the static permittivity of stress-free cells in r²SCAN+rVV10 had errors of −31 to +145% (8 values) in HfO2 and its alloys and −11 to +27% (6 values) in ZrO2 and its alloys."], "members": [{"member": "Hf0.5Zr0.5O2", "note": "In every method the tetragonal cell has distorted with the cell's own period, and only 23 to 42% of the Hf and Zr that could have eight bonds keep them. That can halve its permittivity.", "r²SCAN+rVV10": 27.8, "r²SCAN": 27.9, "PBEsol": 28.9, "LDA": 29.5, "HSE06": 26.9}, {"member": "HfO2", "note": "In every method the tetragonal cell has distorted with the cell's own period, and only 23 to 38% of the Hf and Zr that could have eight bonds keep them. That can halve its permittivity.", "r²SCAN+rVV10": 28.2, "r²SCAN": 26.7, "PBEsol": 28.0, "LDA": 27.9, "HSE06": 25.4}, {"member": "ZrO2", "note": "In every method the tetragonal cell has distorted with the cell's own period, and only 31 to 58% of the Hf and Zr that could have eight bonds keep them. That can halve its permittivity. In r²SCAN+rVV10 the tetragonal cell would deform if it were wholly free, so its permittivity is only that of a held cell. The other methods weren't tested for that. The tetragonal phase's ions don't respond linearly to fields of ±1 MV/cm in r²SCAN+rVV10, so its linear values may hold only for much smaller ones.", "PBEsol": 39.1, "HSE06": 32.2}]}, {"quantity": "the monoclinic phase's mean static permittivity", "methods_and_checks": ["DFT, for one domain at 0 K, from structures that the learned potential PET-MAD proposed. Each functional has its own relaxations. Against measurements, the static permittivity of stress-free cells in r²SCAN+rVV10 had errors of −31 to +145% (8 values) in HfO2 and its alloys and −11 to +27% (6 values) in ZrO2 and its alloys."], "members": [{"member": "Hf0.5Zr0.5O2", "r²SCAN+rVV10": 20.6, "r²SCAN": 20.8, "PBEsol": 21.5, "LDA": 21.0, "HSE06": 20.1}, {"member": "HfO2", "r²SCAN+rVV10": 19.9, "r²SCAN": 20.1, "PBEsol": 20.9, "LDA": 20.6, "HSE06": 19.5}, {"member": "ZrO2", "r²SCAN+rVV10": 21.4, "r²SCAN": 21.6, "PBEsol": 22.2, "LDA": 21.5, "HSE06": 21.0}], "agreement": {"margin": 0.2, "all methods": {"on_each_member's_sign": {"agree": 3, "disagree": 0}, "on_each_pair's_order": {"agree": 3, "disagree": 0}}, "r²SCAN against r²SCAN+rVV10": {"on_each_member's_sign": {"agree": 3, "disagree": 0}, "on_each_pair's_order": {"agree": 3, "disagree": 0}, "mean_difference": 0.2, "mean_absolute_difference_as_percent_of_the_mean_size": 1.0, "mean_absolute_difference_in_changes_between_members_as_percent_of_their_mean_size": 0.0}, "PBEsol against r²SCAN+rVV10": {"on_each_member's_sign": {"agree": 3, "disagree": 0}, "on_each_pair's_order": {"agree": 3, "disagree": 0}, "mean_difference": 0.9, "mean_absolute_difference_as_percent_of_the_mean_size": 4.4, "mean_absolute_difference_in_changes_between_members_as_percent_of_their_mean_size": 13.3}, "LDA against r²SCAN+rVV10": {"on_each_member's_sign": {"agree": 3, "disagree": 0}, "on_each_pair's_order": {"agree": 3, "disagree": 0}, "mean_difference": 0.4, "mean_absolute_difference_as_percent_of_the_mean_size": 1.9, "mean_absolute_difference_in_changes_between_members_as_percent_of_their_mean_size": 40.0}, "HSE06 against r²SCAN+rVV10": {"on_each_member's_sign": {"agree": 3, "disagree": 0}, "on_each_pair's_order": {"agree": 3, "disagree": 0}, "mean_difference": -0.433, "mean_absolute_difference_as_percent_of_the_mean_size": 2.1, "mean_absolute_difference_in_changes_between_members_as_percent_of_their_mean_size": 6.7}}}]}